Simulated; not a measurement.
{"formula": "NiMn4O8", "space_group": "C2/m", "property": "plasma frequency and Fermi velocity", "method": {"name": "r²SCAN+U (U = 2.4 eV on Ni and 1.7 eV on Mn)", "program": "The DFT code and BoltzTraP2 26.3.1", "known_error": "In our tests on 28 metals, its plasma frequencies missed the measured ones by 13% in the median and were mostly too high, most of all in the magnets Fe and FeSn, at 1.7 and 2.6 times the measured."}, "notes": ["BoltzTraP2 interpolated the bands from 1098 irreducible k-points. The sums over the Fermi surface are at 300 K, without spin–orbit coupling. The plasma frequency is Drude's, unscreened. All electrons are taken to have one mean free path λ, which isn't calculated. Correlations that make electrons heavier are left out.", "These figures depend on the U, and this method can leave a real Mott insulator metallic.", "These are the figures of the magnetic order that is given, and can change much with that order.", "The remaining notes are on the crystal's structure and ground state.", "r²SCAN+U can choose the wrong magnetic order, or give one to a crystal that really has none."], "caution": "The crystal's structure or ground state is in some doubt; see the notes after the results.", "structure": {"cell": {"a": 10.168, "b": 5.718, "c": 5.855, "beta": 123.65}, "sites": [["Ni", "2a", 0, 0, 0], ["Mn", "2b", 0, 0.5, 0], ["Mn", "2c", 0, 0, 0.5], ["Mn", "4e", 0.25, 0.25, 0], ["O", "4i", 0.2336, 0, 0.1954], ["O", "4i", 0.2468, 0, 0.778], ["O", "8j", 0.0259, 0.2536, 0.7897]], "relaxed_in": "r²SCAN+U (U = 2.4 eV on Ni and 1.7 eV on Mn)", "starting_structure": "a calculated one from the Materials Project"}, "values": {"plasma_frequency_eV": 1.91, "rms_fermi_velocity_1e5_m_per_s": 2.17, "resistivity_times_mean_free_path_1e-16_ohm_m2": 34.7, "lowest_plasma_frequency_eV": 1.51, "highest_plasma_frequency_eV": 2.42, "resistivity_times_mean_free_path_along_best_axis_1e-16_ohm_m2": 22.4, "resistivity_times_mean_free_path_along_worst_axis_1e-16_ohm_m2": 55.9, "spin_polarisation_of_current_percent": 100}, "ground_state": {"method": "r²SCAN+U", "program": "dft", "energy_above_hull_meV_per_atom": 118, "magnetic_order": "ferrimagnetic", "kind_of_order_is_decided_in_this_method": false}, "notes_on_the_results": {"notes": ["The plasma frequency is 2.42 eV at 13° from a, 1.69 along b and 1.51 at 13° from the normal to the ab plane, with a root mean square of 1.91.", "The resistivity times λ is 22.4 × 10⁻¹⁶ Ω m² at 11° from a, 41.7 along b and 55.9 at 11° from the normal to the ab plane, with a harmonic mean of 34.7.", "The mean plasma frequency is 1.91 eV for the majority spin and 0.00 eV for the minority spin, which add in squares. In these sums the two spins have 0.32 and 0.00 states per eV and atom. With one relaxation time, the current's spin polarisation is 100%, in favour of the majority spin.", "The remaining notes are on the crystal's structure and ground state.", "Another structure of this formula, one from Alexandria in space group C2/m too but with its atoms arranged differently, lies 58 meV per atom below the crystal.", "The magnetic order is undecided, since the lowest states are too close to rank with confidence.", "The crystal comes out as a metal with its U, which suits insulators: a U favours moments, and an order of charges or orbitals that would open a gap can be missed."]}, "run_times": {"this_property": ["r²SCAN+U single point with band energies, 6 runs (13 atoms, 576 k-points, spin-polarised): from 16 s (bands at 150 k-points) to 80 s (bands at 549 k-points) on 16 vCPUs, summing to 5.3 min.", "BoltzTraP2, band interpolation and Boltzmann transport, 3 runs (13 atoms, 4 bands): from 4 s (150 irreducible k-points) to 7 s (1,098 irreducible k-points) on 4 vCPUs (AMD EPYC), summing to 15 s.", "Together these used 86 vCPU-minutes."]}}